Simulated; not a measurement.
{"step": "HCOOH* → HCO* + OH*", "face": "Ir(111)", "about": "Part of a network of reactions for the thermal atomic layer deposition of Ir on itself. The slab was cut from the crystal at rev-vdW-DF2's lattice (a = 3.859 Å), and is 11.1 Å thick, with its lowest 67% of atoms held. In rev-vdW-DF2's tests of this slab with Cl, CO and an adatom, a finer k-mesh than the energies' moved an energy of adsorption by up to 0.02 eV (1.0%), a wider cell (where the site was the same) by 0.05 eV (2.3%), and more held layers by 0.06 eV (2.9%), where the percentages are of those energies' mean size.", "method": "Plane-wave PAW DFT in our DFT code. rev-vdW-DF2 made the structures and vibrations, from starts that learned potentials proposed, and r²SCAN+rVV10, optB88-vdW and RPBE are single points on those structures. optB88-vdW is close kin to rev-vdW-DF2, so their agreement shows little, and RPBE has no dispersion, so it binds large fragments too weakly. A star marks what is adsorbed. Each fragment is alone in its cell on a clean face, where a film that grows is crowded and rough. Energies are electronic, with no zero-point energy unless they say so. The slab is Ir96, with its lowest 64 atoms held, in a cell of 1.03 nm² by 27.5 Å, with a dipole correction. Its k-mesh is 2×2 shifted for structures and 3×3 shifted for energies, which are extrapolated from a Gaussian smearing of 0.2 eV. Each energy had a search for lower electronic states. rev-vdW-DF2's also tested for a magnet, and the other methods have spin only where it found one. Wavenumbers are with the slab held still, so by the reduced mass the stretch of a bond to one of its atoms is too low, by up to about half where that atom is much the lighter. Reactants and products are each at their lowest found, and apart, from runs that aren't among those timed here. Free molecules and solids were relaxed in rev-vdW-DF2 too, in cells and meshes of their own, and each method has one cutoff for them and the slab. Atoms count as bonded within 1.22 times the sum of their covalent radii plus 0.1 Å, and hollows of different stacking aren't told apart.", "search": "The learned potential PET-MAD began 18 scans and 40 guesses with the bonds half made, and refined the lowest, which it also tried at 24 other places. Another learned potential climbed from 32 copies of the lowest tops. DFT tried 1 of the lowest paths, and a lower one may exist. Moves between sites and conformers are taken to be faster than the step. One calculator jumped between all these structures, which is the likely cause of any warning on its trajectory's energy.", "known_errors": ["Against 15 barriers of small molecules on Ru, Rh, Ir and NiAl, derived from measurements (three are those of functionals that match molecular beams, one of them RPBE), the mean absolute error was 0.41 eV (46% of the mean size) in rev-vdW-DF2, 0.50 (55%) in r²SCAN+rVV10, 0.35 (39%) in optB88-vdW and 0.16 (18%) in RPBE. On average rev-vdW-DF2 put the 7 from the gas 0.56 eV (77%) too low, the 5 splittings on the surface 0.29 eV (31%) too low and the 3 recombinations 0.28 eV (22%) too high. In rev-vdW-DF2, 29 differences between them of over 0.2 eV (0.87 on average) were 58% off, and 86% had the right sign. So rev-vdW-DF2 missed our pass mark (0.2 eV and 25%, with differences under 50% off and 85% right in sign). RPBE met it. Trends between faces are barely tested. No measured case had a halogen, a precursor or a large ligand, or was on Mo or a silicide.", "A random 162 steps were searched again on PET-MAD alone, about three times as hard and from another seed. In rev-vdW-DF2 its top was over 0.1 eV lower (about 14% of a typical barrier) in 24, and that much higher in 11. Only 10 of the lower ones were converged saddles that lead to the products, and those were at most 0.5 eV lower.", "As a test of the program alone, VASP made r²SCAN+rVV10 single points on the same structures for 1099 steps of smaller fragments without spin. Its barriers differed from our DFT code's by a mean 0.004 eV (0.6% of their mean size), and by at most 0.03."], "outcome": "The top is a saddle that was converged on DFT's forces, with a negative curvature along its mode. DFT relaxations from its two sides gave the structures before and after it. Those could stop at 0.05 eV/Å, so either may be a shelf and no true minimum.", "top_above_the_reactants_eV": {"rev-vdW-DF2": 0.39, "r²SCAN+rVV10": 0.32, "optB88-vdW": 0.39, "RPBE": 0.68, "range": "0.36 eV, 81% of their mean size (0.07 eV without RPBE)"}, "top_above_the_free_molecule_eV": {"rev-vdW-DF2": -0.35, "r²SCAN+rVV10": -0.65, "optB88-vdW": -0.37, "RPBE": 0.62, "range": "1.27 eV, 255% of their mean size (0.30 eV without RPBE)", "signs": "differ, but only by RPBE's"}, "reaction_energy_eV": {"rev-vdW-DF2": 0.11, "r²SCAN+rVV10": 0.0, "optB88-vdW": 0.12, "RPBE": 0.38, "range": "0.38 eV, 249% of their mean size (0.12 eV without RPBE)", "signs": "too near zero to tell"}, "rates": {"about": "By transition-state theory, at kT/h over the highest in free energy of the top and the two sides, with no tunnelling, diffusion or count of equivalent paths. Where two fragments meet, a constant is per site, and is to be multiplied by both coverages. The adsorbate's atoms vibrate harmonically on a rigid slab, with imaginary modes and those under 50 cm⁻¹ raised to that, which understates the entropy of what is loosely bound.", "°C": [200, 300, 400], "forward": {"rev-vdW-DF2_zero_point_change_to_the_top_eV": -0.04, "rev-vdW-DF2_prefactor_over_the_top_at_300_°C_per_s": "4.0e+11", "log10_rate_constant_per_s": {"rev-vdW-DF2": [7.9, 8.6, 9.0], "r²SCAN+rVV10": [8.6, 9.2, 9.6], "optB88-vdW": [7.9, 8.5, 9.0], "RPBE": [4.8, 6.0, 6.9], "range": [3.8, 3.2, 2.7], "range_without_RPBE": [0.7, 0.7, 0.6]}}, "backward": {"rev-vdW-DF2_zero_point_change_to_the_top_eV": 0.01, "rev-vdW-DF2_prefactor_over_the_top_at_300_°C_per_s": "2.9e+12", "log10_rate_constant_per_s": {"rev-vdW-DF2": [9.5, 10.0, 10.4], "r²SCAN+rVV10": [9.0, 9.6, 10.0], "optB88-vdW": [9.5, 10.0, 10.4], "RPBE": [9.2, 9.8, 10.2], "range": [0.5, 0.4, 0.4], "range_without_RPBE": [0.5, 0.4, 0.4]}}, "from_the_gas": {"about": "Of an ideal gas that is trapped at every collision, and then either leaves or takes this step, on 15 sites a nm².", "collisions_per_site_and_s_at_10_Pa": [12000.0, 11000.0, 10000.0], "log10_chance_per_collision": {"rev-vdW-DF2": [-1.3, -1.9, -2.2], "r²SCAN+rVV10": [0.0, -0.1, -0.3], "optB88-vdW": [-1.2, -1.8, -2.2], "RPBE": [-11.7, -10.5, -9.6], "range": [11.7, 10.4, 9.3], "range_without_RPBE": [1.3, 1.8, 1.9]}}}, "in_rev-vdW-DF2": {"apart": {"HCOOH*": "O to 1 Ir", "HCO*": "C to 1 Ir; O to 1 Ir", "OH*": "O to 2 Ir"}, "along_the_path": {"before": {"eV_against_the_top_on_the_structures_mesh": -0.12, "parting_C2–O4_Å": 1.53, "bonded": "O to 1 Ir (×2); C to 1 Ir"}, "top": {"eV_against_the_top_on_the_structures_mesh": 0.0, "parting_C2–O4_Å": 1.95, "bonded": "O to 1 Ir (×2); C to 1 Ir"}, "after": {"eV_against_the_top_on_the_structures_mesh": -0.19, "parting_C2–O4_Å": 2.69, "bonded": "O to 1 Ir (×2); C to 1 Ir"}}, "at_the_top": {"bonds_to_the_slab_Å": {"O1–Ir(s)": [2.11], "C2–Ir(s)": [2.04], "O4–Ir(s)": [2.06]}, "own_bonds_Å": {"O1–C2": 1.28, "C2–H3": 1.1, "O4–H5": 0.98}, "bader_charge_e": -0.56, "bader_charges_e": {"O1": -1.03, "C2": 0.75, "H3": 0.1, "O4": -0.92, "H5": 0.55}, "work_function_eV": {"clean": 5.75, "with_it": 5.37}, "d_band_centre_of_the_bonded_atoms_when_clean_eV": -2.13, "largest_move_of_a_slab_atom_Å": 0.15, "wavenumbers_cm-1": "252i 143 180 247 386 411 435 588 660 860 924 1172 1273 2960 3579", "structure_Å": "O1 0.00 0.00 2.06; C2 -1.24 0.34 1.98; H3 -1.84 0.27 2.90; O4 -1.08 2.28 2.07; H5 -0.22 2.39 2.52; Ir(s) 0.64 0.09 0.05; Ir(s) -2.11 0.14 0.15; Ir(s) -0.78 2.54 0.04"}}, "notes": ["No barrier was sought between the gas and its adsorbed state."], "run_times": ["a search for a fragment's poses with the learned potential PET-MAD (101 atoms): 772 s on 16 vCPUs (AMD EPYC).", "a search for a step's saddles with the learned potential PET-MAD (101 atoms): 1,410 s on 16 vCPUs (AMD EPYC).", "rev-vdW-DF2 search for a saddle and its ends in our DFT code, with the learned potential PET-MAD choosing the steps (101 atoms): 548 s on 16 vCPUs (AMD EPYC).", "rev-vdW-DF2 relaxation of a slab in our DFT code (96 atoms): 58 s on 16 vCPUs (AMD EPYC).", "rev-vdW-DF2 single point on a slab in our DFT code, with a search for lower electronic states, 3 runs (96 to 101 atoms): 30 to 681 s each on 16 vCPUs (AMD EPYC).", "r²SCAN+rVV10 single point on a slab in our DFT code, with a search for lower electronic states, 2 runs (96 to 101 atoms): 206 to 367 s each on 16 vCPUs (AMD EPYC).", "optB88-vdW single point on a slab in our DFT code, with a search for lower electronic states, 2 runs (96 to 101 atoms): 52 to 120 s each on 16 vCPUs (AMD EPYC).", "RPBE single point on a slab in our DFT code, with a search for lower electronic states, 2 runs (96 to 101 atoms): 39 to 122 s each on 16 vCPUs (AMD EPYC).", "searches for saddles and their ends with a learned potential, and not DFT (101 atoms): 20 s on one shared H100.", "rev-vdW-DF2 force constants of an adsorbate by finite differences in our DFT code (101 atoms): 1,059 s on 16 vCPUs (AMD EPYC)."]}